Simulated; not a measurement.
{"formula": "Gd6Zn23", "space_group": "Fm-3m", "property": "Mössbauer parameters", "of": {"nucleus": "155Gd"}, "method": {"name": "r²SCAN", "program": "dft", "known_error": "In our tests its isomer shifts missed 17 measured ones by 0.02 mm/s on average, of a range of 0.7."}, "notes": ["The parameters are for atoms at rest. Velocities are for the γ ray of 86.5 keV. The coupling is eQVzz, for the ground level's tabulated quadrupole moment Q of +1270 mb (Stone, IAEA, INDC(NDS)-0833, 2021).", "The isomer shift is against a source in SmPd₃, from the density at the nucleus by a straight line that is fitted to the measured shifts of 17 sites. Thirteen of those sites are in closely related silicides, and none is in an oxide. In our tests on three metals, Vzz was 0.4 to 1.6 times the measured one.", "Spin–orbit coupling is left out, which can move the gradients at and beside Gd. In our tests it moved some heavy elements' by next to nothing, and Bi's in Bi₂Se₃ by over half.", "The gradients are those of the magnetic state, whose order, uneven filling of the orbitals or slight distortion can give a site a gradient or an asymmetry that the structure's symmetry forbids.", "The remaining notes are on the crystal's structure and ground state.", "r²SCAN can choose the wrong magnetic order in a metal."], "caution": "The crystal's structure or ground state is in some doubt; see the notes after the results.", "values": {"sites": {"Gd": {"isomer_shift_mm_per_s": 0.41, "quadrupole_coupling_mm_per_s": 7.11, "Vzz_1e21_V_per_m2": 16.1, "asymmetry": 0.03, "Vzz_axis": "along ⟨100⟩"}}}, "structure": {"cell": {"a": 12.625}, "sites": [["Gd", "24e", 0.2912, 0, 0], ["Zn", "4a", 0, 0, 0], ["Zn", "24d", 0, 0.25, 0.25], ["Zn", "32f", 0.1239, 0.1239, 0.1239], ["Zn", "32f", 0.3269, 0.3269, 0.3269]], "relaxed_in": "r²SCAN", "starting_structure": "a calculated one from the Materials Project"}, "ground_state": {"method": "r²SCAN", "program": "dft", "energy_above_hull_meV_per_atom": 20, "magnetic_order": "antiferromagnetic"}, "notes_on_the_results": {"notes": ["No hyperfine field is given, since in our tests at Eu and Gd its contact part was 3 to 8 times the whole measured field.", "The remaining notes are on the crystal's structure and ground state.", "In its magnetic order, a distortion strains the crystal by up to 0.2% and shifts atoms by up to 0.02 Å, which is averaged out in the structure that is given."]}, "run_times": {"this_property": ["r²SCAN single point with electric field gradients, 2 runs (29 atoms, spin-polarised): 1.9 min (5×5×5 k-mesh) and 3.3 min (6×6×6 k-mesh) on 16 vCPUs (AMD EPYC)."]}}